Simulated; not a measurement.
{"formula": "Sc3AlO6", "space_group": "R-3", "property": "phonon spectrum", "method": {"name": "harmonic phonons by finite displacements in r²SCAN", "program": "The DFT code for the forces and phonopy 4.13 for the interpolation, with our own scripts for the force constants and sums", "known_error": "In our tests of r²SCAN on insulators without moments, the highest optical frequency at Γ, without any longitudinal shift, was typically 1.3% from the measured one (91 crystals) and the entropy at 298 K 1.2% (62), with nine in ten within about 6 and 4%, but one soft polar mode was 30% too low."}, "notes": ["The force constants are from frozen waves at 4 distinct wavevectors, on a superlattice that is at least 12 Å across.", "The LO–TO splitting is from Born charges and ε∞ found by perturbation theory with r²SCAN.", "The optical frequencies at Γ are without the shift of the longitudinal modes.", "The sums over the modes are given whether or not the crystal survives to each temperature, and leave out anharmonicity and thermal expansion.", "An instability between the calculated wavevectors could be missed, as could a weak one to a uniform strain.", "The Debye temperature is that of a Debye spectrum with the same mean frequency, and can lie far from the usual one, which rests on the sound waves.", "The dispersion's lines are in the reciprocal axes of the conventional cell, and run from Γ up to the wave that doubles the primitive cell. A point with * is interpolated, which is least sure for the lowest branches, and can make a real mode imaginary. At ζ = 0 the longitudinal modes have their shift for that direction.", "Wavevectors q are in the reciprocal axes of the conventional cell.", "The remaining notes are on the crystal's structure and ground state.", "The gap in r²SCAN is typically 20 to 30% too narrow, by our tests."], "structure": {"cell": {"a": 8.681, "c": 10.098}, "sites": [["Sc", "18f", 0.0423, 0.2679, 0.205], ["Al", "3a", 0, 0, 0], ["Al", "3b", 0, 0, 0.5], ["O", "18f", 0.0269, 0.1846, 0.8843], ["O", "18f", 0.0263, 0.202, 0.4011]], "relaxed_in": "r²SCAN", "starting_structure": "a calculated one from the Alexandria database"}, "values": {"has_imaginary_modes": false, "highest_frequency_cm-1": 762, "optical_frequencies_at_gamma_cm-1": [175, 175, 189, 226, 245, 245, 253, 253, 259, 274, 276, 276, 314, 314, 328, 331, 337, 337, 348, 356, 356, 357, 357, 366, 395, 401, 401, 405, 405, 417, 420, 431, 431, 437, 437, 456, 466, 467, 467, 467, 494, 499, 499, 501, 501, 554, 554, 557, 580, 580, 635, 635, 666, 674, 674, 686, 708], "highest_longitudinal_frequency_at_gamma_cm-1": 762, "frequencies_at_zone_boundary_cm-1": {"q = (1/2, 0, 1/2)": [120, 128, 136, 149, 204, 211, 217, 223, 229, 236, 248, 253, 255, 265, 290, 292, 298, 306, 318, 328, 332, 341, 345, 353, 363, 369, 375, 376, 385, 392, 407, 410, 416, 419, 437, 444, 446, 459, 460, 465, 474, 476, 486, 505, 508, 521, 526, 532, 537, 560, 582, 585, 634, 635, 660, 668, 683, 693, 732, 734], "q = (0, 1/2, 1)": [153, 160, 167, 177, 179, 188, 190, 205, 230, 235, 259, 263, 271, 282, 285, 297, 298, 307, 316, 320, 323, 336, 341, 344, 352, 353, 360, 367, 379, 391, 396, 407, 408, 416, 423, 437, 440, 452, 464, 472, 475, 480, 495, 497, 511, 518, 521, 532, 566, 581, 590, 603, 627, 630, 638, 656, 700, 718, 721, 737], "q = (0, 0, 3/2)": [160, 160, 162, 162, 183, 211, 211, 213, 217, 249, 250, 250, 263, 263, 290, 308, 308, 309, 309, 325, 336, 336, 339, 339, 344, 356, 359, 367, 367, 387, 391, 391, 409, 409, 423, 435, 435, 456, 456, 456, 472, 476, 484, 484, 497, 497, 521, 575, 575, 595, 599, 599, 602, 660, 676, 676, 681, 681, 731, 738]}, "dispersion_cm-1": {"(ζ, 0, 0)": {"ζ = 0": [0, 0, 0, 175, 175, 189, 226, 245, 245, 253, 253, 259, 274, 276, 276, 314, 314, 328, 331, 337, 348, 353, 356, 356, 357, 366, 366, 395, 401, 405, 405, 417, 420, 431, 431, 434, 437, 440, 456, 466, 467, 467, 493, 494, 499, 499, 501, 554, 554, 557, 575, 580, 635, 635, 666, 667, 674, 686, 708, 758], "ζ = 3/4*": [140, 150, 152, 175, 189, 201, 214, 219, 229, 236, 247, 258, 264, 266, 283, 288, 300, 309, 320, 324, 326, 329, 345, 350, 356, 362, 365, 369, 382, 383, 397, 405, 408, 417, 425, 441, 445, 451, 464, 471, 479, 485, 490, 494, 503, 505, 516, 540, 561, 570, 593, 605, 629, 640, 655, 672, 677, 695, 734, 738], "ζ = 3/2": [153, 160, 167, 177, 179, 188, 190, 205, 230, 235, 259, 263, 271, 282, 285, 297, 298, 307, 316, 320, 323, 336, 341, 344, 352, 353, 360, 367, 379, 391, 396, 407, 408, 416, 423, 437, 440, 452, 464, 472, 475, 480, 495, 497, 511, 518, 521, 532, 566, 581, 590, 603, 627, 630, 638, 656, 700, 718, 721, 737]}, "(ζ, ζ, 0)": {"ζ = 0": [0, 0, 0, 175, 175, 189, 226, 245, 245, 253, 253, 259, 274, 276, 276, 314, 314, 328, 331, 337, 348, 353, 356, 356, 357, 366, 366, 395, 401, 405, 405, 417, 420, 431, 431, 434, 437, 440, 456, 466, 467, 467, 493, 494, 499, 499, 501, 554, 554, 557, 575, 580, 635, 635, 666, 667, 674, 686, 708, 758], "ζ = 1/3*": [116, 133, 172, 179, 182, 190, 203, 219, 227, 234, 247, 251, 262, 283, 290, 296, 303, 309, 315, 322, 332, 335, 345, 349, 359, 363, 372, 377, 382, 393, 398, 405, 407, 421, 430, 437, 442, 448, 463, 470, 479, 484, 491, 495, 502, 518, 519, 538, 561, 568, 589, 598, 620, 636, 646, 661, 691, 703, 728, 741], "ζ = 1/2": [153, 160, 167, 177, 179, 188, 190, 205, 230, 235, 259, 263, 271, 282, 285, 297, 298, 307, 316, 320, 323, 336, 341, 344, 352, 353, 360, 367, 379, 391, 396, 407, 408, 416, 423, 437, 440, 452, 464, 472, 475, 480, 495, 497, 511, 518, 521, 532, 566, 581, 590, 603, 627, 630, 638, 656, 700, 718, 721, 737]}, "(0, 0, ζ)": {"ζ = 0": [0, 0, 0, 175, 175, 190, 226, 245, 245, 253, 253, 259, 276, 276, 280, 314, 314, 328, 335, 337, 337, 348, 356, 356, 357, 357, 375, 397, 401, 401, 405, 405, 420, 431, 431, 437, 437, 456, 457, 466, 467, 467, 470, 499, 499, 501, 501, 554, 554, 557, 580, 580, 635, 635, 655, 674, 674, 686, 708, 762], "ζ = 3/4*": [108, 108, 184, 192, 194, 194, 217, 217, 221, 242, 242, 248, 261, 269, 269, 304, 304, 321, 321, 322, 328, 336, 336, 359, 359, 361, 373, 373, 376, 393, 396, 396, 418, 418, 423, 450, 450, 454, 470, 478, 478, 478, 485, 485, 510, 510, 514, 536, 551, 551, 596, 596, 647, 663, 663, 663, 670, 670, 725, 749], "ζ = 3/2": [160, 160, 162, 162, 183, 211, 211, 213, 217, 249, 250, 250, 263, 263, 290, 308, 308, 309, 309, 325, 336, 336, 339, 339, 344, 356, 359, 367, 367, 387, 391, 391, 409, 409, 423, 435, 435, 456, 456, 456, 472, 476, 484, 484, 497, 497, 521, 575, 575, 595, 599, 599, 602, 660, 676, 676, 681, 681, 731, 738]}}, "density_of_states": {"bin_width_cm-1": 40, "percent_of_modes": [0, 0, 1, 3, 6, 6, 7, 8, 11, 9, 9, 9, 8, 4, 5, 3, 5, 3, 3, 0]}, "mean_frequency_cm-1": 407, "mean_frequency_by_element_cm-1": {"Sc": 302, "Al": 408, "O": 459}, "debye_temperature_of_the_mean_frequency_K": 781, "widest_gap_cm-1": 0, "zero_point_energy_meV_per_atom": 75.7, "vibrational_free_energy_meV_per_atom": {"50 K": 76, "100 K": 75, "200 K": 70, "298 K": 59, "600 K": -10, "1000 K": -157}, "vibrational_entropy_J_per_K_mol_atoms": {"50 K": 0.3, "100 K": 1.9, "200 K": 8.0, "298 K": 14.3, "600 K": 28.8, "1000 K": 40.9}, "isochoric_heat_capacity_J_per_K_mol_atoms": {"50 K": 0.8, "100 K": 4.7, "200 K": 13.2, "298 K": 18.0, "600 K": 22.8, "1000 K": 24.1}, "isochoric_specific_heat_at_298_K_J_per_g_K": 0.7, "mean_on_site_force_constant_N_per_m": {"Sc": 284, "Al": 296, "O": 220}, "rms_displacement_along_one_axis_at_298_K_Å": {"Sc": 0.059, "Al": 0.059, "O": 0.068}, "rms_displacement_along_one_axis_at_0_K_Å": {"Sc": 0.039, "Al": 0.043, "O": 0.052}, "rms_displacement_by_axis_at_298_K_Å": {"Sc": {"c": 0.061, "perpendicular to c": 0.058}, "Al": {"c": 0.061, "perpendicular to c": 0.058}, "O": {"c": 0.07, "perpendicular to c": 0.066}}}, "ground_state": {"method": "r²SCAN", "program": "dft", "energy_above_hull_meV_per_atom": 0, "magnetic_order": "none"}, "notes_on_the_results": {"notes": ["The zone's boundary is listed only where a wave doubles the cell. The softest mode there has 59% of its kinetic energy on Sc and 31% on O.", "The spectrum has no gap wider than 6 cm⁻¹."]}, "run_times": {"this_property": ["r²SCAN single point, 23 runs (20 atoms, 4×4×4 k-mesh): 11 to 36 s each on 4 vCPUs (AMD EPYC), summing to 9.9 min.", "r²SCAN single point, 73 runs (40 atoms, 32 k-points): 12 to 39 s each on 16 vCPUs, summing to 22 min.", "r²SCAN DFPT permittivity and Born charges with their ground state (20 atoms, 54 k-points, further k-points of its own for the field's response): 7 s on 16 vCPUs (AMD EPYC).", "phonopy, phonon spectrum and thermal properties from given force constants (20 atoms): 5 s on 4 vCPUs (AMD EPYC).", "phonopy, phonon density of states from given force constants (20 atoms): 3 s on 4 vCPUs (AMD EPYC).", "phonopy, phonon dispersion from given force constants (20 atoms): 2 s on 4 vCPUs (AMD EPYC).", "Together these used 6.6 vCPU-hours."]}}